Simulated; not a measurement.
{"molecule": "GaMe3(PH3)", "what": "The cross section and rate for the ionisation of trimethyl(phosphine)gallium by electrons, with its polarisability, in the gas", "formula": "C3H12GaP", "ligands": {"Me": "methyl", "PH3": "phosphine"}, "about": "Each species is calculated as one molecule in vacuum, in its lowest form found. Molecules are chosen to fill series, and some have never been made.", "series": ["The ions of MMe3(PH3), in the gas", "The ions of Ga(PH3)X3, in the gas", "The ions of GaMe3L (L neutral), in the gas", "The ions of GaMeₙ(PH3), in the gas"], "method": {"structure": "The lowest form found of the neutral, a singlet, from starts that the learned potential OrbMol-v2 proposed. It was relaxed in ωB97X-D3(BJ), in PySCF.", "cross_section": "The binary-encounter-Bethe (BEB) model of Kim and Rudd (Phys. Rev. A 50, 3954), a formula with no fitted constant, on the binding and kinetic energies of Hartree–Fock orbitals from PySCF 2.15.1. Those are in def2-TZVP. The level with the largest share (100%) of the orbital that ωB97X-D3(BJ)'s ion lacks is moved to ωB97M-V's vertical ionisation energy, as is any that lies above that, and the others keep Hartree–Fock's energies, which are often too deep. The rates depend strongly on those levels, so they're rougher than the peak. It's the total over all the ions that a collision gives, but leaves out excitation followed by autoionisation. Orbitals of like energies are listed together. Atoms beyond Ne have that basis uncontracted, and SBKJC core potentials, after Huo and Kim (Chem. Phys. Lett. 319, 576). Ionisation from those cores is left out.", "on_G₀W₀'s_levels": "The same sum, on ωB97X-D3(BJ)'s orbitals in that basis, with their binding energies from PySCF's G₀W₀ (density-fitted, by analytic continuation), and with no level moved. Each estimates a band of the photoelectron spectrum, without spin–orbit coupling, though beyond about 20 eV a real band often breaks up into satellites. Levels that DFT puts deeper than 40 eV only keep DFT's energies, and are marked so. A level's make-up is Löwdin's, in the free atoms' orbitals.", "dipole_and_polarisability": "ωB97M-V without its VV10 term, in PySCF, with all electrons in x2c-TZVPPall and diffuse functions. The polarisability is the electronic part alone, from the dipole in small static fields."}, "checks_against_measurements": ["On 13 measured peak cross sections of main-group molecules (etchants, CO2 and halides of Si, Ga, Ge and Sn), BEB on Hartree–Fock's levels is off by a mean of 1.54 Å² (20.6%), and it misses the limits that were set beforehand (20% in values, 50% in their differences, and 85% of those with the right sign). Its mean signed error is -9.8%, and its largest is 3.71 Å². Its differences between related molecules are 38% off, and 10 of the 11 that are clearly not zero have the right sign. On those 13, BEB on G₀W₀'s levels is off by 22.7%, and misses the limits too. On 7 more (alcohols, oxides of nitrogen and C2H2), which are too few to judge, the two are off by 12.5% and 20.6%, or 16.1% and 19.5% with a rough value for SiMe4.", "The rates, and the cross sections away from the peak, aren't checked.", "On 240 measured photoelectron bands up to 20 eV, of 50 small closed-shell molecules with no metal (matched in order), G₀W₀ is off by a mean of 0.24 eV (1.6%) and at most 1.0 eV, which passes the limit of 3% that was set beforehand. On 58 measured first bands of closed shells, many with heavy atoms, G₀W₀ is off by a mean of 0.15 eV (1.3%) and at most 0.5 eV, which passes the limit of 3% that was set beforehand. Radicals' aren't checked.", "On 16 measured polarisabilities (of hydrides, halides, three metallocenes and OsO4), ωB97M-V is off by a mean of 0.31 Å³ (3.6%), which passes the limit of 6% that was set beforehand, as do its trends. It had no case like this one, so this counts as unchecked."], "vertical_ionisation_energy_eV": {"ωB97M-V": 9.02, "PBE0-D3(BJ)": 8.76, "r²SCAN-D4": 8.6, "B2GP-PLYP-D3(BJ)": 8.94, "CCSD(T)": 9.08}, "Hartree–Fock_orbitals_[binding_eV,kinetic_eV,electrons]": [[9.8, 34.4, 4, "moved to the ionisation energy"], [11.0, 24.3, 2], [13.9, 26.0, 6], [14.3, 24.7, 6], [15.0, 20.2, 2], [15.5, 16.8, 4], [24.0, 38.1, 4], [24.2, 21.3, 2], [24.9, 23.4, 2], [30.3, 347.4, 10], [121.5, 166.8, 6], [177.5, 88.6, 2], [304.2, 435.9, 6]], "BEB_cross_section_Å²": {"10 eV": 0.316, "12 eV": 1.1, "15 eV": 2.68, "20 eV": 6.85, "30 eV": 12.3, "50 eV": 16.6, "70 eV": 17.3, "100 eV": 16.6, "200 eV": 13.0, "500 eV": 7.64, "1000 eV": 4.68}, "its_peak": {"eV": 70, "Å²": 17.3}, "BEB_rate_coefficient_for_Maxwellian_electrons_m³_per_s": {"kT = 2 eV": {"value": 5.6e-16, "with_the_methods'_highest_and_lowest_ionisation_energies": [5.5e-16, 7e-16]}, "kT = 3 eV": {"value": 4.1e-15, "with_the_methods'_highest_and_lowest_ionisation_energies": [4e-15, 4.7e-15]}, "kT = 5 eV": {"value": 2.5e-14, "with_the_methods'_highest_and_lowest_ionisation_energies": [2.5e-14, 2.7e-14]}, "kT = 10 eV": {"value": 1.3e-13, "with_the_methods'_highest_and_lowest_ionisation_energies": [1.2e-13, 1.3e-13]}}, "on_G₀W₀'s_levels": {"G₀W₀_levels_[binding_eV,kinetic_eV,electrons,make-up]": [[9.2, 36.9, 4, "72% C 2p"], [10.6, 26.2, 2, "45% P 3p, 22% C 2p"], [13.1, 27.1, 6, "58% C 2p, 39% H 1s"], [13.4, 25.4, 6, "58% C 2p, 36% H 1s"], [14.0, 21.0, 2, "39% C 2p, 24% Ga 4s"], [14.8, 16.9, 4, "50% H 1s, 45% P 3p"], [21.1, 51.5, 4, "47% C 2s, 37% H 1s"], [21.5, 43.7, 2, "42% C 2s, 37% H 1s"], [22.0, 12.6, 2, "49% P 3s, 36% H 1s"], [24.4, 341.1, 10, "96% Ga 3d"], [103.7, 165.6, 6, "100% Ga 3p", "DFT's"], [154.6, 87.9, 2, "99% Ga 3s", "DFT's"], [278.4, 435.5, 6, "99% C 1s", "DFT's"]], "BEB_cross_section_Å²": {"10 eV": 0.227, "12 eV": 1.02, "15 eV": 3.06, "20 eV": 7.55, "30 eV": 13.5, "50 eV": 17.9, "70 eV": 18.6, "100 eV": 17.8, "200 eV": 14.0, "500 eV": 8.26, "1000 eV": 5.07}, "its_peak": {"eV": 68, "Å²": 18.6}, "BEB_rate_coefficient_for_Maxwellian_electrons_m³_per_s": {"kT = 2 eV": 5.6e-16, "kT = 3 eV": 4.3e-15, "kT = 5 eV": 2.7e-14, "kT = 10 eV": 1.4e-13}, "agreement": "Its first level, at 9.22 eV, is 2% above ωB97M-V's vertical ionisation energy without its spin–orbit shift. Its peak is 8% above that on Hartree–Fock's levels, and its rate at kT = 3 eV is 6% above theirs."}, "in_ωB97M-V": {"dipole_moment_D": 3.08, "mean_polarisability_Å³": 14.9}, "atoms_in_ωB97X-D3(BJ)_Å": "Ga 0.000 0.000 0.000; C 1.309 -1.152 -0.957; H 1.429 -2.106 -0.415; H 0.979 -1.402 -1.979; H 2.307 -0.689 -1.021; C -1.938 -0.400 -0.201; H -2.575 0.442 0.116; H -2.206 -1.263 0.431; H -2.207 -0.663 -1.237; C 0.603 0.964 1.632; H 1.614 1.387 1.520; H -0.082 1.779 1.915; H 0.640 0.264 2.484; P 0.090 2.021 -1.622; H -0.266 1.844 -2.975; H -0.707 3.155 -1.356; H 1.316 2.688 -1.828", "run_times": ["ωB97X-D3(BJ) relaxations of a neutral species, with its vibrations, and its single points in four functionals and with spin–orbit coupling, and its ions at that structure, its Hartree–Fock orbitals and its dipole in small fields, in PySCF (17 atoms): 443 s on 8 vCPUs (AMD EPYC).", "ωB97X-D3(BJ) single points of a neutral and its cation, with the neutral's Hartree–Fock orbitals and G0W0 levels, in PySCF (17 atoms): 135 s on 4 vCPUs (AMD EPYC)."]}